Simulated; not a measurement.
{"formula": "CaInSn", "space_group": "P6_3/mmc", "property": "Mössbauer parameters", "of": {"nucleus": "119Sn"}, "method": {"name": "r²SCAN", "program": "dft", "known_error": "In our tests its isomer shifts missed 27 measured ones by 0.12 mm/s on average, and its splittings were typically a quarter off, and too large for tin(II)."}, "notes": ["The parameters are for atoms at rest. Velocities are for the γ ray of 23.87 keV. The splitting has the sign of eQVzz, for the excited level's tabulated quadrupole moment Q of −132 mb (Stone, IAEA, INDC(NDS)-0833, 2021).", "The isomer shift is against CaSnO₃ or SnO₂, from the density at the nucleus by a straight line that is fitted to the measured shifts of 27 sites. How well it ranks similar crystals hasn't been tested.", "Spin–orbit coupling is left out, which can move the gradients at and beside In and Sn. In our tests it moved some heavy elements' by next to nothing, and Bi's in Bi₂Se₃ by over half."], "structure": {"cell": {"a": 4.714, "c": 17.925}, "sites": [["Ca", "2a", 0, 0, 0], ["Ca", "2b", 0, 0, 0.25], ["In", "4f", "1/3", "2/3", 0.1607], ["Sn", "4f", "1/3", "2/3", 0.6056]], "relaxed_in": "r²SCAN", "starting_structure": "a calculated one from the Alexandria database"}, "values": {"sites": {"Sn": {"isomer_shift_mm_per_s": 2.0, "quadrupole_splitting_mm_per_s": 0.47, "Vzz_1e21_V_per_m2": -5.68, "asymmetry": 0, "Vzz_axis": "along c"}}}, "ground_state": {"method": "r²SCAN", "program": "dft", "energy_above_hull_meV_per_atom": 16, "magnetic_order": "none"}, "notes_on_the_results": {"notes": ["By Löwdin's projections, Sn's valence shell holds 1.36 s and 3.02 p electrons, of which the p orbital along the axis of Vzz holds 1.11 electrons, and the two across it 0.95 each on average. These counts move charge from anions to cations, so they compare only between sites with like neighbours, and to about 0.03 electron. In our tests an imbalance of under 0.2 electron followed the gradient poorly. In a few test crystals an s electron was worth about +3.6 mm/s of shift, and a p electron −0.4."]}, "run_times": {"this_property": ["r²SCAN single point with electric field gradients (12 atoms, 784 k-points): 10 s on 16 vCPUs (AMD EPYC).", "r²SCAN single point with electric field gradients (12 atoms, 363 k-points): 29 s on 4 vCPUs (Intel Xeon).", "r²SCAN single point (12 atoms, 363 k-points): 44 s on 4 vCPUs (Intel Xeon).", "Together these used 7.5 vCPU-minutes."]}}